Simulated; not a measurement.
{"formula": "CaAg2Al2", "space_group": "P4/nmm", "property": "plasma frequency and Fermi velocity", "method": {"name": "r²SCAN", "program": "The DFT code and BoltzTraP2 26.3.1", "known_error": "In our tests on 28 metals, its plasma frequencies missed the measured ones by 13% in the median and were mostly too high, most of all in the magnets Fe and FeSn, at 1.7 and 2.6 times the measured."}, "notes": ["BoltzTraP2 interpolated the bands from 1632 irreducible k-points. The sums over the Fermi surface are at 300 K, without spin–orbit coupling. The plasma frequency is Drude's, unscreened. All electrons are taken to have one mean free path λ, which isn't calculated. Correlations that make electrons heavier are left out."], "values": {"plasma_frequency_eV": 5.79, "rms_fermi_velocity_1e5_m_per_s": 7.59, "resistivity_times_mean_free_path_1e-16_ohm_m2": 11.6, "lowest_plasma_frequency_eV": 4.38, "highest_plasma_frequency_eV": 6.38, "resistivity_times_mean_free_path_along_best_axis_1e-16_ohm_m2": 9.58, "resistivity_times_mean_free_path_along_worst_axis_1e-16_ohm_m2": 20.5}, "structure": {"origin_choice": 2, "cell": {"a": 4.328, "c": 11.015}, "sites": [["Ca", "2c", 0.25, 0.25, 0.2514], ["Ag", "2a", 0.75, 0.25, 0], ["Ag", "2c", 0.25, 0.25, 0.6361], ["Al", "2b", 0.75, 0.25, 0.5], ["Al", "2c", 0.25, 0.25, 0.8677]], "relaxed_in": "r²SCAN", "starting_structure": "a calculated one from the Alexandria database"}, "ground_state": {"method": "r²SCAN", "program": "dft", "energy_above_hull_meV_per_atom": 53, "magnetic_order": "none"}, "notes_on_the_results": {"notes": ["The plasma frequency is 6.38 eV in the ab plane and 4.38 along c, with a root mean square of 5.79. On their own k-mesh, these sums have 0.46 states per eV and atom at the Fermi level.", "The resistivity times λ is 9.58 × 10⁻¹⁶ Ω m² in the ab plane and 20.5 along c, with a harmonic mean of 11.6."]}, "run_times": {"this_property": ["r²SCAN single point with band energies (10 atoms, 256 k-points, bands at 50 k-points): 18 s on 4 vCPUs (AMD EPYC).", "r²SCAN single point with band energies, 9 runs (10 atoms, 256 k-points): from 8 s (bands at 105 k-points) to 21 s (bands at 816 k-points) on 16 vCPUs, summing to 2.0 min.", "BoltzTraP2, band interpolation and Boltzmann transport, 5 runs (10 atoms): from 7 s (8 bands, 50 irreducible k-points) to 29 s (10 bands, 1,632 irreducible k-points) on 4 vCPUs (AMD EPYC), summing to 73 s.", "Together these used 39 vCPU-minutes."]}}